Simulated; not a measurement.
{"formula": "KLiRuBr6", "space_group": "P312", "property": "relaxed structure and formation energy", "method": {"name": "r²SCAN+rVV10", "program": "dft"}, "notes": ["A learned potential took the relaxation's first steps, and DFT finished it. No distortion of lower symmetry was looked for, except any that an order of spins or orbitals brings, so the crystal may be unstable against one.", "The hull is built from a list of measured and predicted phases of these elements, in the same method. Most of those were relaxed by a learned potential and then loosely by DFT, which in a few left the potential's cell as it was.", "In our tests the cohesive energies of 22 transition metals missed by 0.4 eV per atom on average, and a compound carries its elements' errors in proportion.", "The formation energy is relative to bcc K, bcc Li, hcp Ru and solid Br₂.", "Our list of phases has no other structure of this formula, so none was compared.", "Its gap is called direct or indirect in the zone of the magnetic cell, which is twice as large as the crystal's primitive cell and folds its bands.", "Without a U, the gap in r²SCAN+rVV10 of a compound with moments on an open d shell can be several times too narrow.", "The calculation leaves out spin–orbit coupling, which is strong on Ru, and can change or remove the moments, and with them the order and any gap.", "r²SCAN+rVV10 can choose the wrong magnetic order, or give one to a crystal that really has none."], "caution": "Some of these results are doubtful; see the notes after them.", "values": {"formation_energy_eV_per_atom": -0.993, "energy_above_hull_meV_per_atom": 51, "cohesive_energy_eV_per_atom": 3.01, "band_gap_eV": 0.36, "gap_is_direct": true, "least_direct_gap_eV": 0.36, "density_g_per_cm3": 3.81, "volume_Å3_per_atom": 30.3, "magnetic_order": "antiferromagnetic", "kind_of_order_is_decided_in_this_method": true, "net_moment_μB_per_formula_unit": 0.0, "dimensions_of_bonding": 3, "is_polar": false, "nearest_neighbours_Å": {"Ru–Br": 2.49, "Li–Br": 2.66, "K–Br": 3.21}, "neighbours": {"K": "6 Br at 3.21 Å [KBr₆ octahedron, angles 84 to 99°]", "Li": "6 Br at 2.66 Å [LiBr₆ octahedron, angles 79 to 95°]", "Ru": "6 Br at 2.49 Å [RuBr₆ octahedron, angles 86 to 95°]", "Br": "1 Ru at 2.49 Å, 1 Li at 2.66 Å and 1 K at 3.21 Å"}, "shortest_distances_of_other_pairs_Å": {"Li–Ru": 3.87}, "lowest_mixture_of_other_formulas": [{"formula": "K2RuBr6", "space_group": "I4/mmm", "share_of_atoms": 0.5, "formation_energy_eV_per_atom": -1.124, "structure_is_by_analogy": true}, {"formula": "RuBr4", "space_group": "Pbca", "share_of_atoms": 0.278, "formation_energy_eV_per_atom": -0.344, "structure_is_by_analogy": true}, {"formula": "LiBr", "space_group": "Fm-3m", "share_of_atoms": 0.222, "formation_energy_eV_per_atom": -1.736, "structure_is_from": "the Materials Project"}], "energy_above_that_mixture_meV_per_atom": 51}, "structure": {"cell": {"a": 6.706, "c": 7.002}, "sites": [["K", "1a", 0, 0, 0], ["Li", "1d", "1/3", "2/3", 0.5], ["Ru", "1f", "2/3", "1/3", 0.5], ["Br", "6l", 0.3775, 0.0196, 0.707]], "relaxed_in": "r²SCAN+rVV10", "before_relaxation": {"source": "a calculated one from the Alexandria database", "space_group": "P312", "cell": {"a": 6.833, "c": 7.285}, "sites": [["K", "1a", 0, 0, 0], ["Li", "1d", "1/3", "2/3", 0.5], ["Ru", "1f", "2/3", "1/3", 0.5], ["Br", "6l", 0.3791, 0.0226, 0.6992]]}}, "notes_on_the_results": {"notes": ["Through its 6 Br, Li shares edges with 3 Ru. Through its 6 Br, Ru shares edges with 3 Li. That count leaves out K.", "In its magnetic order, a distortion strains the crystal by up to 1.3% and shifts atoms by up to 0.08 Å, which is averaged out in the structure that is given."], "on_the_method": {"known_error": "On compounds with a large volume per atom in our tests, it missed measured formation enthalpies by 0.06 eV per atom and volumes by 1.7% on average. Its competing phases and elements may have used any of our builds. Put on one zero, their energies agreed within 0.13 meV per atom in nine of ten, but about one magnetic run in fifty ended in another state."}}, "run_times": {"relaxation_and_ground_state": ["The learned potential PET-MAD, first guess at the structure, which DFT may not use (9 atoms): 11 s on 4 vCPUs (Intel Xeon).", "r²SCAN+rVV10 single point (9 atoms, 48 k-points, spin-polarised): 31 s on 4 vCPUs (AMD EPYC).", "r²SCAN+rVV10 relaxation, 2 runs (spin-polarised, 6 steps): 21 s (9 atoms, 150 k-points) and 47 s (18 atoms, 36 k-points) on 16 vCPUs (Intel Xeon).", "r²SCAN+rVV10 single point, 6 runs (spin-polarised): from 11 s (9 atoms, 192 k-points) to 20 s (18 atoms, 96 k-points) on 16 vCPUs (Intel Xeon), summing to 84 s.", "r²SCAN+rVV10 single point, 4 runs: from 9 s (18 atoms, 32 k-points, spin-polarised, light settings) to 16 s (9 atoms, 150 k-points, spin-polarised) on 4 vCPUs, summing to 51 s.", "r²SCAN+rVV10 single point with band energies, 2 runs (18 atoms, 96 k-points, spin-polarised): 60 s (bands at 32 k-points) and 61 s (bands at 93 k-points) on 16 vCPUs (Intel Xeon).", "Together these used 79 vCPU-minutes."]}}